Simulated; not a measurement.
{"step": "MoCp2Cl2* → Mo(cyclo[CCHCHCHCH])CpCl2* + H*", "covered_by": "(Cp)*, 3 in the cell, or 1.7 a nm²", "abbreviations": {"Cp": "cyclopentadienyl, C5H5"}, "face": "Mo(110)", "about": "Part of a network of reactions for the thermal atomic layer deposition of Mo on itself. The slab was cut from the crystal at rev-vdW-DF2's lattice (a = 3.149 Å), and is 6.7 Å thick, with its lowest 50% of atoms held. In rev-vdW-DF2's tests of this slab with Cl, CO and an adatom, a finer k-mesh than the energies' moved an energy of adsorption by up to 0.03 eV (1.5%), a wider cell (where the site was the same) by 0.02 eV (0.8%), and more held layers by 0.02 eV (0.9%), where the percentages are of those energies' mean size. ", "method": "Plane-wave PAW DFT in our DFT code. rev-vdW-DF2 made the structures and vibrations, from starts that learned potentials proposed, and r²SCAN+rVV10, optB88-vdW and RPBE are single points on those structures. optB88-vdW is close kin to rev-vdW-DF2, so their agreement shows little. RPBE has no dispersion, so it binds large fragments too weakly, to the slab and to each other. A star marks what is adsorbed. Energies are electronic, with no zero-point energy unless they say so. PET-MAD ran with D3 dispersion. The slab is Mo100, with its lowest 50 atoms held, in a cell of 1.75 nm² by 27.5 Å, with a dipole correction. Its k-mesh is 2×2 shifted for structures and 3×3 for energies, which are extrapolated from a Gaussian smearing of 0.2 eV. Each energy had a search for lower electronic states. rev-vdW-DF2's also tested for a magnet, and the other methods have spin only where it found one. In a bond or a structure the slab's atoms are marked (s) and the layer's (l), and z is from the slab's highest atom under the layer alone. Atoms count as bonded within 1.22 times the sum of their covalent radii plus 0.1 Å, and hollows of different stacking aren't told apart. Wavenumbers are with the slab held still, so by the reduced mass the stretch of a bond to one of its atoms is too low, by up to about half where that atom is much the lighter. The layer is held still too, so the stretch of a heavy atom's bond to one of its light atoms can be several times too low. The layer's copies are spectators, and whatever the equation names is added to them. Every structure has that same count, which stay whole on the slab but are arranged anew, and its energy is taken against the layer alone, as its own search arranged it, which needn't be the lowest way. What is added can squeeze the spectators into the rest of a small cell, which can cost more than on a wide face at this coverage. Only a metal atom that is added, bare or in a complex, may bond to spectators, and not if one of its ligands is their like. Any other bond to one counts as another species, and so as another step. Whether such a layer would form, or last at a process's temperature, isn't tested here. Each reactant and product is at its lowest found, in a cell of its own with the whole layer. But MoCp2Cl2* was sought by landing the free molecule, so a lower form may lie behind a barrier. A path may pass through such a form, and the values still count from the given one.", "the_layer_alone_in_rev-vdW-DF2": {"copies_by_their_bonds": {"C to 1 Mo; C to 2 Mo (×4)": 3}}, "search": "The learned potential PET-MAD began 18 scans and 40 guesses with the bonds half made, tried tops in 112 further arrangements of the spectators, and refined the lowest. DFT tried 3 of its lowest paths, and a lower one may exist. Moves between sites, of the spectators too, are taken to be faster than the step.", "known_errors": ["Against 15 barriers of small molecules on Ru, Rh, Ir and NiAl, derived from measurements (three are those of functionals that match molecular beams, one of them RPBE), the mean absolute error was 0.41 eV (46% of the mean size) in rev-vdW-DF2, 0.50 (55%) in r²SCAN+rVV10, 0.35 (39%) in optB88-vdW and 0.16 (18%) in RPBE. On average rev-vdW-DF2 put the 7 from the gas 0.56 eV (77%) too low, the 5 splittings on the surface 0.29 eV (31%) too low and the 3 recombinations 0.28 eV (22%) too high. In rev-vdW-DF2, 29 differences between them of over 0.2 eV (0.87 on average) were 58% off, and 86% had the right sign. So rev-vdW-DF2 missed our pass mark (0.2 eV and 25%, with differences under 50% off and 85% right in sign). RPBE met it. Trends between faces are barely tested. No measured case had a halogen, a precursor or a large ligand, or was on Mo or a silicide.", "In all 26 whole reactions that were checked against tabulated enthalpies (of metal halides, carbonyls and RuO₄), all four methods put the way from the gaseous precursor to the film too far uphill, by a mean 1.6 to 1.9 eV a molecule (47% to 57% of the mean size). Their spread doesn't show this error, and how it's shared among the steps is unknown.", "That check is of clean faces. Among spectators only two values were checked, water's binding among O on Ru and CO's barrier to burning among O on Rh (with 0.44 of a layer, against the measured 0.5), and the mean absolute error was 0.18 eV (20% of the mean size) in rev-vdW-DF2, 0.33 (37%) in r²SCAN+rVV10, 0.18 (21%) in optB88-vdW and 0.27 (30%) in RPBE. These are too few for a pass.", "A lower arrangement may exist. A fragment that is no step's reactant has seldom had such a start.", "Of 161 random states and tops on covered faces, a search twice as long from another seed found one lower by over 0.1 eV for 29 (18%), by 1.12 eV at most, and only a higher one for 25. It found one for 1 of the 2 that had none.", "In 14 random cases with no spin in the narrower cells, VASP's r²SCAN+rVV10 gave the saddles' heights over their two ends within 0.008 eV of this program's on average (1.0% of their mean size), and 0.04 eV at worst."], "outcome": "The top is a saddle that was converged on DFT's forces, with a negative curvature along its mode. DFT relaxations from its two sides gave the structures before and after it. Those could stop at 0.05 eV/Å, so either may be a shelf and no true minimum.", "top_above_the_reactants_eV": {"covered": {"rev-vdW-DF2": 0.28, "r²SCAN+rVV10": 0.45, "optB88-vdW": 0.35, "RPBE": 0.54, "range": "0.26 eV, 64% of their mean size (0.17 eV without RPBE)"}, "clean": {"rev-vdW-DF2": 0.02, "r²SCAN+rVV10": 0.02, "optB88-vdW": 0.03, "RPBE": 0.03}}, "top_above_the_free_molecule_eV": {"covered": {"rev-vdW-DF2": -2.27, "r²SCAN+rVV10": -2.61, "optB88-vdW": -2.16, "RPBE": 0.44, "range": "3.05 eV, 163% of their mean size (0.45 eV without RPBE)", "signs": "differ, but only by RPBE's"}, "clean": {"rev-vdW-DF2": -3.26, "r²SCAN+rVV10": -3.59, "optB88-vdW": -3.06, "RPBE": -0.89}}, "rise_of_the_top_from_the_clean_face_eV": {"rev-vdW-DF2": 0.99, "r²SCAN+rVV10": 0.97, "optB88-vdW": 0.9, "RPBE": 1.33, "range": "0.43 eV, 41% of their mean size (0.09 eV without RPBE)", "signs": "agree"}, "rates": {"about": "By transition-state theory, at kT/h over the highest in free energy of the top and the two sides, with no tunnelling, diffusion or count of equivalent paths. Where two fragments meet, a constant is per site, and is to be multiplied by both coverages. The adsorbate's atoms vibrate harmonically on a rigid slab, with imaginary modes and those under 50 cm⁻¹ raised to that, which understates the entropy of what is loosely bound. They leave out the layer's own vibrations and the entropy of its arrangements. The products apart have no energy here, so no rise to them is counted.", "°C": [200, 300, 400], "forward": {"rev-vdW-DF2_zero_point_change_to_the_top_eV": -0.13, "rev-vdW-DF2_prefactor_over_the_top_at_300_°C_per_s": "4.7e+12", "log10_rate_constant_per_s": {"rev-vdW-DF2": [11.1, 11.4, 11.6], "r²SCAN+rVV10": [9.3, 9.9, 10.4], "optB88-vdW": [10.3, 10.7, 11.1], "RPBE": [8.3, 9.1, 9.7], "range": [2.8, 2.3, 1.9], "range_without_RPBE": [1.8, 1.5, 1.2]}}, "from_the_gas": {"about": "Of an ideal gas that is trapped at every collision, and then either leaves or takes this step, on 15 sites a nm². It assumes a free way to where the path begins, which may be a ready hole in the layer, so the real chance may be orders of magnitude lower.", "collisions_per_site_and_s_at_10_Pa": [4700.0, 4300.0, 3900.0], "log10_chance_per_collision_if_the_way_in_is_free": {"rev-vdW-DF2": [0.0, 0.0, 0.0], "r²SCAN+rVV10": [0.0, 0.0, 0.0], "optB88-vdW": [0.0, 0.0, 0.0], "RPBE": [-7.1, -6.7, -6.3], "range": [7.1, 6.7, 6.3], "range_without_RPBE": [0.0, 0.0, 0.0]}}}, "in_rev-vdW-DF2": {"apart": {"MoCp2Cl2*": "C to 2 Mo (×3); C to 1 Mo (×2); H to 1 Mo; Cl to 2 Mo", "H*": "H to 3 Mo"}, "along_the_path": {"before": {"eV_against_the_top_on_the_structures_mesh": -0.16, "parting_C8–H9_Å": 1.17, "bonded": "C to 2 Mo (×3); C to 1 Mo (×2); H to 1 Mo; Cl to 2 Mo"}, "top": {"eV_against_the_top_on_the_structures_mesh": 0.0, "parting_C8–H9_Å": 1.34, "bonded": "C to 2 Mo (×3); C to 1 Mo (×2); H to 1 Mo; Cl to 2 Mo"}, "after": {"eV_against_the_top_on_the_structures_mesh": -1.5, "parting_C8–H9_Å": 2.59, "bonded": "Mo to 2 Mo; C to 2 Mo (×3); C to 1 Mo (×2); H to 3 Mo; Cl to 3 Mo"}}, "at_the_top": {"bonds_to_the_slab_Å": {"C2–Mo(s)": [2.38, 2.54], "C4–Mo(s)": [2.18], "C6–Mo(s)": [2.37, 2.5], "C8–Mo(s)": [2.21], "H9–Mo(s)": [1.95], "C10–Mo(s)": [2.42, 2.49], "Cl22–Mo(s)": [2.56, 2.59]}, "own_bonds_Å": {"C2–C4": 1.48, "C4–C6": 1.48, "Mo1–C8": 2.09, "C6–C8": 1.5, "Mo1–H9": 2.08, "C8–H9": 1.34, "C2–C10": 1.49, "C8–C10": 1.47, "Mo1–C12": 2.25, "Mo1–C14": 2.28, "C12–C14": 1.43, "Mo1–C16": 2.3, "C14–C16": 1.44, "Mo1–C18": 2.34, "C16–C18": 1.43, "Mo1–C20": 2.29, "C12–C20": 1.44, "C18–C20": 1.43, "Mo1–Cl22": 2.53, "Mo1–Cl23": 2.37}, "bader_charge_e": -1.64, "bader_charges_e": {"Mo1": 1.32, "C2": -0.24, "C4": -0.21, "C6": -0.33, "C8": -0.4, "C10": -0.24, "C12": -0.12, "C14": -0.13, "C16": -0.13, "C18": -0.14, "C20": -0.14, "Cl22": -0.65, "Cl23": -0.59}, "work_function_eV": {"the_layer_alone": 3.71, "with_it": 3.82}, "wavenumbers_cm-1": "302i 43 48 54 75 86 103 119 137 160 164 178 199 234 272 293 309 333 350 362 370 444 549 564 568 574 698 709 715 745 757 775 790 800 813 825 846 876 887 894 914 927 965 980 998 1016 1044 1050 1077 1099 1140 1169 1192 1243 1246 1270 1337 1350 1393 1406 2812 3044 3048 3066 3079 3085 3129 3145 3156", "to_the_nearest_spectators_Å": ["H5–H(l) 2.07", "H19–H(l) 2.09", "Cl22–H(l) 2.75"], "structure_Å": "Mo1 0.00 0.00 3.42; C2 3.88 0.96 2.04; H3 4.83 1.00 2.57; C4 2.96 2.12 2.09; H5 3.10 2.90 2.84; C6 1.62 1.55 1.79; H7 0.71 2.15 2.05; C8 1.65 0.10 2.14; H9 0.66 -0.59 1.54; C10 3.07 -0.29 2.01; H11 3.43 -1.21 2.46; C12 -0.15 -1.04 5.41; H13 -0.32 -0.43 6.29; C14 1.13 -1.36 4.85; H15 2.10 -1.14 5.28; C16 0.86 -2.12 3.66; H17 1.61 -2.52 2.97; C18 -0.55 -2.27 3.50; H19 -1.06 -2.79 2.68; C20 -1.18 -1.58 4.57; H21 -2.25 -1.49 4.72; Cl22 -1.88 1.05 2.09; Cl23 -0.11 2.01 4.68; Mo(s) 4.37 -0.13 -0.02; Mo(s) 3.49 2.43 0.00; Mo(s) 1.68 -0.13 -0.06; Mo(s) 0.70 2.45 -0.20; Mo(s) -1.08 -0.18 -0.01; Mo(s) -2.03 2.40 -0.13; H(l) 1.45 4.11 2.55; H(l) -0.30 -4.74 2.59; H(l) -4.52 0.42 2.51"}}, "doubts": ["The barrier to getting through the layer from the gas has no estimate here, and may be what limits this step.", "Some of these results are doubtful; see the notes after them."], "notes_on_the_results": {"doubts": ["In rev-vdW-DF2 1 of 5 starts of MoCp2Cl2* didn't stay as they were. The lowest of those became MoH(cyclo[CCHCHCHCH])(Cp)* + 2 Cl*, 4.20 eV below the given state, which may be short-lived.", "In rev-vdW-DF2 1 of 5 starts of MoCp2Cl2* on the clean face didn't stay as they were. The lowest of those became Mo(cyclo[CCHCHCHCH])CpCl* + Cl* + H*, 3.15 eV below the given state, which may be short-lived.", "On PET-MAD 28 of 64 starts of MoCp2Cl2* on the clean face broke up, so it may split as it lands. Its state is only the lowest that stayed whole."]}, "run_times": ["a search for a fragment's layers with the learned potential PET-MAD (190 atoms): 2,971 s on 16 vCPUs (AMD EPYC).", "anneals by molecular dynamics, and relaxations with a learned potential, and not DFT (130 atoms): 124 s on one shared H100.", "relaxations with a learned potential, and not DFT (130 atoms): 2 s on one shared H100.", "rev-vdW-DF2 relaxation of a slab in our DFT code, 4 runs (130 atoms): 155 to 189 s each on 16 vCPUs (AMD EPYC).", "rev-vdW-DF2 single point on a slab in our DFT code, with a search for lower electronic states, 2 runs (130 atoms): 338 to 773 s each on 16 vCPUs (AMD EPYC, Intel Xeon).", "a search for a fragment's poses with the learned potential PET-MAD (123 atoms): 696 s on 16 vCPUs (AMD EPYC).", "a search for a step's saddles with the learned potential PET-MAD, 2 runs (123 to 153 atoms): 2,118 to 3,273 s each on 16 vCPUs (AMD EPYC).", "a search for a fragment's poses among spectators with the learned potential PET-MAD (153 atoms): 1,119 s on 16 vCPUs (Intel Xeon).", "rev-vdW-DF2 search for a saddle and its ends in our DFT code, with the learned potential PET-MAD choosing the steps (153 atoms): 6,008 s on 16 vCPUs (Intel Xeon).", "a run of our DFT code that needed more memory, 2 runs (130 to 153 atoms): 216 to 311 s each on 16 vCPUs (AMD EPYC).", "rev-vdW-DF2 single point on a slab in our DFT code, with a search for lower electronic states, 2 runs (130 to 153 atoms): 658 to 905 s each on 32 vCPUs (Intel Xeon).", "r²SCAN+rVV10 single point on a slab in our DFT code, with a search for lower electronic states, 2 runs (130 to 153 atoms): 732 to 785 s each on 16 vCPUs (Intel Xeon).", "optB88-vdW single point on a slab in our DFT code, with a search for lower electronic states, 2 runs (130 to 153 atoms): 146 to 175 s each on 16 vCPUs (AMD EPYC, Intel Xeon).", "RPBE single point on a slab in our DFT code, with a search for lower electronic states, 2 runs (130 to 153 atoms): 107 to 151 s each on 16 vCPUs (AMD EPYC, Intel Xeon).", "rev-vdW-DF2 force constants of an adsorbate by finite differences in our DFT code, 4 runs (153 atoms): 1,218 to 1,691 s each on 16 vCPUs (AMD EPYC)."]}